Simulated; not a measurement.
{"material": "amorphous Si₆₂B₃₂Sr₆ oxide", "family": "silicate glasses and oxynitrides", "design": {"base": "Si", "second": "B", "second_percent": 32, "third": "Sr", "third_percent": 6, "fourth": null, "fourth_percent": 0, "nitrogen": 0}, "nominal_atomic_percent": {"B": 11.51, "O": 64.03, "Si": 22.3, "Sr": 2.16}, "method": "One cell of this glass, which learned potentials quenched from the melt and DFT then relaxed. One cell's values scatter about the glass's. Springs kept the hot anions from pairing. So fast a quench leaves more disorder than a real glass has, and the composition may really crystallise or unmix. VASP then calculated the cells in r²SCAN+rVV10 at one k-point, without spin. A cell counts as relaxed if no force is over 0.15 eV/Å. A learned potential proposes how the ions follow a strain or a field, and directions in which it slides are pinned. That can leave one cell's modulus a fifth too high. The moduli are Voigt's averages, an upper bound. Neighbours are counted within 1.32 times the cation's usual distance to its three nearest anions, and their means are over the cations. The mean bond length averages each kind of bond's median. The formation energy is from the elements' crystals and molecules, whose runs had their own cutoff and k-meshes, with no correction. The electrons' responses are plain r²SCAN's. The spectrum is of independent electrons on a finer mesh, with the empty bands raised by HSE06's shift. Tauc's line is fitted where α is 30,000 to 200,000 per cm, and no gap is given where it ends well below the cells' lowest transitions. The index is at 633 nm, from ε∞ in a finite field, with that spectrum's dispersion.", "check_against_measurements": {"summary": "Against measurements on dense films and bulk glasses of oxides and oxynitrides, this method's mean error, and its root-mean-square error in a change, were: density 1% low and 5% (45 cases); Young's modulus 18% low and 21% (29 cases); index 1% high and 3% (34 cases); dielectric constant κ 3% low and 37% (76 cases); Tauc gap 13% low and 23% (31 cases, and 1 with no value). Over amorphous materials of all sorts, they were 1% high and 2% for 50 bond lengths, and 1% high and 13% for 53 coordination numbers. No formation energy or thermal conductivity was compared.", "properties": {"density": {"bar": "met", "least_change_taken_as_resolved": "12%"}, "Young's modulus": {"bar": "missed, with an error in a change of 21% (23% among films), against a bar of 11% and 64% for predicting no change", "least_change_taken_as_resolved": "26%"}, "refractive index": {"bar": "missed, with an error in a change of 4.1% among films, against a bar of 3.5% and 19% for predicting no change", "least_change_taken_as_resolved": "7%"}, "dielectric constant κ": {"bar": "missed, with an error in a change of 37% (45% among films), against a bar of 15% and 90% for predicting no change", "least_change_taken_as_resolved": "57%"}, "Tauc gap": {"bar": "missed, with an error in a change of 23%, against a bar of 9% and 39% for predicting no change", "least_change_taken_as_resolved": "26%"}, "mean bond length": {"bar": "missed, with an error in a change of 2.7% among films, against a bar of 2% and 22% for predicting no change", "least_change_taken_as_resolved": "4%"}, "mean coordination number": {"bar": "missed, with an error in a change of 13% (15% among films), against a bar of 10% and 69% for predicting no change", "least_change_taken_as_resolved": "17%"}}}, "atoms_in_the_cell": {"B": 12, "O": 66, "Si": 23, "Sr": 2}, "density_g_per_cm3": 2.276, "youngs_modulus_gpa": 45.553, "mean_coordination": 3.811, "mean_bond_length_angstrom": 1.636, "formation_energy_ev_per_atom": -2.863, "static_dielectric_constant": 4.157, "refractive_index": 1.482, "tauc_gap_ev": 7.349, "bulk_modulus_gpa": 28.641, "shear_modulus_gpa": 18.444, "electronic_dielectric_constant": 2.172, "hse06_gap_between_levels_at_gamma_ev": 5.847, "failures": [], "structure_from_the_learned_potential": {"cubic_cell_side_angstrom": 11.512, "positions_angstrom": {"B": [[5.088, 8.743, 5.416], [8.16, 0.718, 10.411], [10.084, 3.692, 7.665], [4.435, 11.224, 11.425], [1.585, 6.986, 6.877], [10.139, 2.127, 9.495], [10.216, 10.548, 7.079], [3.578, 2.533, 2.38], [9.258, 0.068, 5.075], [2.686, 0.141, 7.388], [4.602, 7.076, 3.583], [2.655, 5.377, 8.664]], "O": [[3.249, 11.084, 8.497], [9.699, 8.928, 0.673], [5.157, 5.968, 4.294], [4.052, 1.292, 2.694], [4.847, 8.31, 3.969], [11.328, 4.201, 7.916], [2.337, 2.969, 2.76], [3.848, 8.804, 6.089], [3.736, 8.486, 8.964], [8.023, 11.104, 5.29], [9.136, 6.908, 7.123], [3.677, 10.242, 10.905], [5.763, 9.986, 5.368], [9.264, 4.372, 6.806], [10.195, 11.461, 6.073], [10.729, 8.624, 4.78], [6.991, 1.198, 9.861], [2.259, 5.618, 0.805], [6.335, 11.464, 3.327], [0.575, 4.971, 10.379], [1.832, 6.196, 8.037], [6.948, 4.392, 1.578], [9.362, 1.422, 10.333], [5.942, 7.743, 6.092], [11.488, 1.843, 2.578], [7.765, 6.698, 4.407], [5.781, 3.243, 10.995], [6.935, 5.346, 6.343], [10.088, 11.46, 1.41], [0.261, 8.454, 2.373], [7.661, 9.205, 3.471], [3.722, 5.746, 9.384], [5.814, 7.157, 9.726], [2.214, 10.91, 6.365], [1.37, 6.34, 5.74], [5.063, 10.999, 1.097], [0.297, 4.027, 1.278], [3.7, 6.752, 2.581], [4.523, 0.935, 10.807], [2.631, 1.532, 7.366], [7.636, 6.224, 11.29], [6.398, 1.789, 1.562], [1.465, 9.518, 9.709], [3.705, 3.901, 6.679], [8.195, 8.005, 9.28], [7.755, 5.466, 8.827], [9.414, 7.235, 2.564], [4.404, 3.46, 1.787], [0.184, 10.838, 3.401], [5.083, 5.741, 0.626], [10.768, 10.507, 10.494], [1.538, 8.357, 7.013], [9.224, 9.595, 7.296], [9.588, 2.612, 8.325], [8.257, 11.032, 11.076], [4.768, 2.451, 8.719], [9.549, 0.712, 3.906], [6.823, 7.114, 2.05], [10.74, 8.277, 8.935], [2.288, 3.877, 8.821], [11.202, 6.597, 0.693], [11.266, 10.658, 7.963], [0.417, 4.247, 3.907], [1.808, 9.164, 4.441], [3.632, 7.546, 11.343], [11.461, 2.45, 9.811]], "Si": [[7.93, 7.669, 3.111], [11.457, 9.709, 9.275], [3.648, 6.422, 1.0], [6.652, 5.893, 1.016], [5.47, 0.606, 2.192], [0.64, 3.82, 9.268], [6.919, 10.385, 4.369], [3.019, 9.837, 9.487], [7.346, 6.728, 9.787], [0.69, 3.276, 2.683], [9.704, 10.494, 0.187], [10.723, 0.452, 2.822], [4.227, 7.25, 9.851], [5.543, 1.938, 10.056], [9.324, 8.213, 8.13], [8.222, 5.53, 7.286], [6.396, 6.459, 5.298], [2.362, 9.319, 5.948], [3.484, 2.841, 7.795], [5.888, 3.248, 1.106], [0.301, 9.269, 3.834], [0.697, 5.346, 0.454], [10.551, 7.838, 1.534]], "Sr": [[2.766, 4.749, 4.689], [10.623, 6.239, 4.87]]}}, "structure_relaxed_by_dft": {"cubic_cell_side_angstrom": 11.355, "positions_angstrom": {"B": [[5.102, 8.426, 5.476], [7.728, 0.403, 10.278], [9.992, 3.551, 7.638], [4.22, 11.222, 0.044], [1.687, 7.112, 6.653], [9.633, 2.048, 9.512], [10.087, 10.53, 6.861], [3.513, 2.579, 2.425], [9.12, 0.207, 4.856], [2.781, 0.393, 7.032], [4.488, 6.836, 3.518], [3.082, 5.582, 8.129]], "O": [[3.195, 11.187, 8.218], [9.552, 8.754, 0.725], [4.977, 5.643, 4.172], [3.858, 1.33, 2.853], [4.841, 8.02, 4.013], [11.347, 3.651, 7.831], [2.313, 3.131, 2.786], [3.981, 9.135, 5.934], [3.864, 8.602, 8.742], [7.857, 11.162, 5.092], [8.9, 6.889, 6.864], [3.625, 10.288, 10.655], [6.283, 9.223, 5.53], [9.362, 4.424, 6.788], [10.056, 0.092, 5.851], [10.667, 8.58, 4.73], [6.489, 0.735, 9.791], [2.248, 5.572, 0.603], [5.752, 10.993, 3.622], [0.556, 4.722, 10.157], [2.14, 6.485, 7.821], [6.902, 4.346, 1.721], [8.792, 1.258, 10.189], [5.402, 7.17, 6.226], [0.099, 1.786, 2.41], [7.468, 6.734, 4.382], [6.053, 3.024, 11.033], [6.921, 5.043, 6.12], [9.927, 0.004, 1.164], [0.307, 8.118, 2.35], [7.686, 9.173, 3.266], [3.98, 5.87, 9.098], [5.928, 7.39, 9.736], [2.25, 11.039, 6.019], [1.39, 6.365, 5.582], [4.831, 10.877, 1.208], [0.26, 4.079, 1.327], [3.649, 6.676, 2.449], [4.212, 1.193, 10.992], [2.928, 1.79, 6.916], [7.644, 6.038, 11.125], [6.317, 1.658, 1.958], [1.506, 9.526, 9.441], [3.172, 4.318, 7.481], [8.337, 7.907, 9.187], [7.573, 5.468, 8.633], [9.261, 7.021, 2.557], [4.4, 3.392, 1.778], [0.155, 10.614, 3.1], [5.046, 5.627, 0.499], [10.494, 10.216, 10.18], [1.619, 8.492, 6.714], [9.095, 9.578, 7.112], [9.214, 2.677, 8.35], [7.972, 10.571, 10.912], [4.716, 2.53, 8.784], [9.422, 0.76, 3.65], [6.695, 7.058, 1.944], [10.772, 8.151, 8.472], [2.077, 2.748, 9.257], [10.992, 6.487, 0.5], [11.148, 10.649, 7.724], [0.294, 4.087, 3.99], [1.923, 9.148, 4.18], [3.643, 7.567, 11.137], [10.902, 2.26, 9.993]], "Si": [[7.777, 7.582, 3.031], [11.351, 9.605, 8.961], [3.628, 6.361, 0.869], [6.591, 5.773, 0.975], [5.223, 0.517, 2.425], [0.575, 3.337, 9.341], [6.882, 10.111, 4.373], [3.042, 9.907, 9.208], [7.367, 6.711, 9.677], [0.653, 3.267, 2.674], [9.5, 10.243, 0.086], [10.589, 0.446, 2.576], [4.332, 7.374, 9.671], [5.384, 1.878, 10.105], [9.254, 8.151, 7.872], [8.126, 5.441, 7.127], [6.166, 6.178, 5.225], [2.456, 9.438, 5.67], [3.262, 2.809, 8.151], [5.943, 3.099, 1.302], [0.368, 9.115, 3.685], [0.687, 5.259, 0.33], [10.393, 7.616, 1.497]], "Sr": [[2.509, 4.392, 5.0], [10.474, 6.19, 4.781]]}}, "run_times": ["melt and quench on the learned potential PET-MAD-S 1.6 (with VASP's single points, to correct its pressure), 6 runs (103 to 105 atoms): 6,170 to 10,568 s each on 4 vCPUs (AMD EPYC).", "r²SCAN+rVV10 relaxation in VASP, 6 runs (103 to 105 atoms): 474 to 2,387 s each on 16 vCPUs (AMD EPYC, Intel Xeon).", "r²SCAN response to a field in VASP, 4 runs (103 atoms): 1,513 to 2,210 s each on 16 vCPUs (AMD EPYC).", "r²SCAN response to a field in VASP (again, by damped steps, as the Born charges had missed their sum rule), 2 runs (103 atoms): 937 to 1,773 s each on 16 vCPUs (AMD EPYC, Intel Xeon).", "r²SCAN+rVV10 force constants in VASP, 4 runs (103 atoms): 693 to 1,012 s each on 16 vCPUs (AMD EPYC).", "r²SCAN+rVV10 elastic constants in VASP, 6 runs (103 to 105 atoms): 956 to 1,735 s each on 16 vCPUs (AMD EPYC, Intel Xeon).", "HSE06 levels in VASP, 4 runs (103 atoms): 143 to 251 s each on 16 vCPUs (AMD EPYC, Intel Xeon).", "r²SCAN optical spectrum in VASP, 4 runs (103 atoms): 597 to 1,198 s each on 16 vCPUs (AMD EPYC, Intel Xeon)."]}